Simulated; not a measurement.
{"material": "amorphous Si₆₁Al₃₉ oxide", "family": "silicate glasses and oxynitrides", "design": {"base": "Si", "second": "Al", "second_percent": 39, "third": null, "third_percent": 0, "fourth": null, "fourth_percent": 0, "nitrogen": 0}, "nominal_atomic_percent": {"Al": 13.9, "O": 64.35, "Si": 21.75}, "method": "One cell of this glass, which learned potentials quenched from the melt and DFT then relaxed. One cell's values scatter about the glass's. Springs kept the hot anions from pairing. So fast a quench leaves more disorder than a real glass has, and the composition may really crystallise or unmix. VASP then calculated the cells in r²SCAN+rVV10 at one k-point, without spin. A cell counts as relaxed if no force is over 0.15 eV/Å. A learned potential proposes how the ions follow a strain or a field, and directions in which it slides are pinned. That can leave one cell's modulus a fifth too high. The moduli are Voigt's averages, an upper bound. Neighbours are counted within 1.32 times the cation's usual distance to its three nearest anions, and their means are over the cations. The mean bond length averages each kind of bond's median. The formation energy is from the elements' crystals and molecules, whose runs had their own cutoff and k-meshes, with no correction. The electrons' responses are plain r²SCAN's. The spectrum is of independent electrons on a finer mesh, with the empty bands raised by HSE06's shift. Tauc's line is fitted where α is 30,000 to 200,000 per cm, and no gap is given where it ends well below the cells' lowest transitions. The index is at 633 nm, from ε∞ in a finite field, with that spectrum's dispersion.", "check_against_measurements": {"summary": "Against measurements on dense films and bulk glasses of oxides and oxynitrides, this method's mean error, and its root-mean-square error in a change, were: density 1% low and 5% (45 cases); Young's modulus 18% low and 21% (29 cases); index 1% high and 3% (34 cases); dielectric constant κ 3% low and 37% (76 cases); Tauc gap 13% low and 23% (31 cases, and 1 with no value). Over amorphous materials of all sorts, they were 1% high and 2% for 50 bond lengths, and 1% high and 13% for 53 coordination numbers. No formation energy or thermal conductivity was compared.", "properties": {"density": {"bar": "met", "least_change_taken_as_resolved": "12%"}, "Young's modulus": {"bar": "missed, with an error in a change of 21% (23% among films), against a bar of 11% and 64% for predicting no change", "least_change_taken_as_resolved": "26%"}, "refractive index": {"bar": "missed, with an error in a change of 4.1% among films, against a bar of 3.5% and 19% for predicting no change", "least_change_taken_as_resolved": "7%"}, "dielectric constant κ": {"bar": "missed, with an error in a change of 37% (45% among films), against a bar of 15% and 90% for predicting no change", "least_change_taken_as_resolved": "45%"}, "Tauc gap": {"bar": "missed, with an error in a change of 23%, against a bar of 9% and 39% for predicting no change", "least_change_taken_as_resolved": "26%"}, "mean bond length": {"bar": "missed, with an error in a change of 2.7% among films, against a bar of 2% and 22% for predicting no change", "least_change_taken_as_resolved": "4%"}, "mean coordination number": {"bar": "missed, with an error in a change of 13% (15% among films), against a bar of 10% and 69% for predicting no change", "least_change_taken_as_resolved": "17%"}}}, "atoms_in_the_cell": {"Al": 14, "O": 65, "Si": 22}, "density_g_per_cm3": 2.352, "youngs_modulus_gpa": 79.474, "mean_coordination": 4.111, "mean_bond_length_angstrom": 1.69, "formation_energy_ev_per_atom": -3.003, "bulk_modulus_gpa": 52.73, "shear_modulus_gpa": 31.82, "failures": [], "structure_from_the_learned_potential": {"cubic_cell_side_angstrom": 11.301, "positions_angstrom": {"Al": [[8.183, 0.765, 2.769], [2.401, 8.492, 2.012], [11.215, 11.113, 3.12], [3.843, 2.845, 4.228], [7.398, 3.776, 4.609], [11.084, 5.89, 1.745], [5.326, 4.506, 2.693], [11.144, 0.637, 9.783], [5.703, 10.258, 0.351], [1.368, 1.231, 0.462], [1.491, 9.451, 10.152], [0.995, 3.647, 4.231], [2.721, 7.92, 7.398], [2.492, 0.42, 3.238]], "O": [[4.581, 7.161, 11.083], [6.763, 1.629, 2.249], [2.673, 2.281, 0.335], [9.174, 3.228, 8.608], [1.029, 0.645, 2.044], [8.085, 1.361, 10.034], [4.76, 9.639, 10.369], [2.789, 10.039, 2.632], [10.957, 4.599, 9.843], [4.2, 1.251, 3.268], [7.974, 5.108, 3.546], [9.251, 10.1, 7.988], [2.741, 8.526, 9.164], [10.097, 6.803, 3.202], [2.209, 9.297, 6.443], [8.199, 2.235, 4.329], [1.088, 5.191, 3.041], [1.217, 10.986, 4.425], [7.507, 10.412, 2.929], [4.81, 3.108, 1.522], [11.232, 4.227, 1.158], [6.841, 3.712, 9.976], [4.29, 4.055, 10.471], [3.918, 2.585, 5.907], [5.767, 3.508, 4.025], [6.859, 6.703, 6.96], [9.082, 0.739, 1.225], [5.677, 5.911, 1.826], [10.516, 9.567, 2.866], [2.48, 8.714, 0.195], [8.939, 8.244, 9.978], [4.748, 5.078, 6.434], [0.714, 7.629, 1.931], [11.225, 0.551, 8.11], [2.129, 2.353, 3.778], [11.299, 2.076, 10.843], [8.675, 8.598, 1.258], [4.87, 0.343, 0.936], [7.633, 7.766, 3.475], [9.836, 0.682, 3.677], [1.273, 11.181, 10.566], [5.064, 3.127, 8.169], [7.793, 4.347, 6.195], [0.034, 4.39, 7.339], [0.753, 8.304, 4.502], [2.674, 4.126, 7.781], [7.315, 10.493, 11.18], [10.765, 2.955, 4.691], [7.275, 6.795, 11.291], [1.724, 4.609, 5.444], [3.688, 4.584, 3.45], [8.967, 6.632, 5.503], [6.068, 8.645, 1.457], [1.671, 6.549, 7.317], [9.534, 0.981, 6.246], [3.128, 7.027, 2.596], [10.951, 10.031, 6.127], [2.812, 4.868, 1.089], [5.462, 5.673, 8.862], [0.04, 9.041, 9.366], [9.941, 6.462, 0.498], [9.053, 3.443, 11.22], [9.818, 10.82, 10.375], [9.177, 5.75, 8.002], [4.401, 7.57, 7.3]], "Si": [[5.885, 7.062, 0.76], [10.229, 11.092, 7.094], [8.766, 7.456, 0.099], [8.233, 2.955, 9.912], [11.117, 8.145, 3.201], [9.791, 9.429, 9.359], [3.554, 3.579, 0.474], [5.227, 1.474, 1.992], [5.341, 6.295, 7.351], [7.546, 8.943, 2.362], [5.429, 4.144, 9.356], [10.169, 4.526, 8.412], [3.78, 8.413, 10.456], [8.478, 0.249, 11.146], [8.581, 6.531, 3.945], [9.674, 1.819, 4.866], [1.053, 9.643, 5.425], [4.057, 3.695, 7.02], [10.645, 3.651, 11.12], [2.641, 5.508, 2.595], [8.189, 5.823, 6.7], [1.524, 4.985, 6.98]]}}, "structure_relaxed_by_dft": {"cubic_cell_side_angstrom": 11.285, "positions_angstrom": {"Al": [[8.174, 0.773, 2.77], [2.406, 8.489, 2.007], [11.197, 11.098, 3.103], [3.84, 2.843, 4.219], [7.382, 3.761, 4.608], [11.079, 5.881, 1.745], [5.334, 4.498, 2.694], [11.133, 0.636, 9.772], [5.693, 10.242, 0.351], [1.372, 1.23, 0.458], [1.494, 9.441, 10.134], [0.993, 3.651, 4.213], [2.71, 7.92, 7.392], [2.489, 0.434, 3.231]], "O": [[4.568, 7.136, 11.064], [6.765, 1.641, 2.222], [2.669, 2.287, 0.341], [9.171, 3.216, 8.609], [1.028, 0.645, 2.037], [8.065, 1.353, 10.032], [4.76, 9.615, 10.354], [2.787, 10.038, 2.628], [10.951, 4.589, 9.842], [4.197, 1.255, 3.255], [7.955, 5.094, 3.549], [9.221, 10.089, 7.974], [2.733, 8.507, 9.148], [10.085, 6.785, 3.195], [2.196, 9.296, 6.446], [8.182, 2.224, 4.308], [1.092, 5.192, 3.045], [1.213, 10.974, 4.415], [7.495, 10.405, 2.924], [4.807, 3.114, 1.52], [11.214, 4.211, 1.18], [6.833, 3.714, 9.967], [4.283, 4.068, 10.456], [3.889, 2.569, 5.898], [5.752, 3.489, 4.03], [6.85, 6.686, 6.917], [9.084, 0.731, 1.232], [5.678, 5.905, 1.833], [10.505, 9.552, 2.847], [2.477, 8.71, 0.196], [8.928, 8.228, 9.963], [4.741, 5.058, 6.412], [0.722, 7.61, 1.926], [11.199, 0.549, 8.099], [2.125, 2.352, 3.762], [11.284, 2.069, 10.834], [8.656, 8.573, 1.262], [4.866, 0.353, 0.919], [7.632, 7.758, 3.488], [9.826, 0.676, 3.679], [1.277, 11.165, 10.552], [5.054, 3.121, 8.159], [7.801, 4.324, 6.191], [0.026, 4.394, 7.325], [0.744, 8.293, 4.504], [2.663, 4.12, 7.775], [7.308, 10.466, 11.175], [10.744, 2.966, 4.672], [7.261, 6.78, 11.265], [1.725, 4.603, 5.434], [3.69, 4.578, 3.448], [8.982, 6.605, 5.5], [6.053, 8.629, 1.459], [1.663, 6.547, 7.311], [9.507, 0.992, 6.237], [3.139, 7.033, 2.599], [10.918, 10.026, 6.109], [2.811, 4.877, 1.094], [5.464, 5.669, 8.834], [0.045, 9.035, 9.341], [9.93, 6.441, 0.5], [9.038, 3.437, 11.218], [9.806, 10.802, 10.36], [9.153, 5.742, 8.014], [4.387, 7.556, 7.272]], "Si": [[5.874, 7.047, 0.756], [10.197, 11.084, 7.082], [8.756, 7.437, 0.098], [8.221, 2.947, 9.909], [11.103, 8.129, 3.192], [9.775, 9.414, 9.339], [3.549, 3.587, 0.474], [5.226, 1.48, 1.98], [5.332, 6.286, 7.322], [7.531, 8.931, 2.366], [5.424, 4.143, 9.342], [10.158, 4.52, 8.413], [3.774, 8.393, 10.438], [8.469, 0.24, 11.14], [8.579, 6.517, 3.943], [9.66, 1.821, 4.854], [1.042, 9.638, 5.42], [4.042, 3.681, 7.009], [10.633, 3.639, 11.12], [2.645, 5.515, 2.603], [8.187, 5.806, 6.694], [1.516, 4.984, 6.968]]}}, "run_times": ["melt and quench on the learned potential PET-MAD-S 1.6, 6 runs (101 atoms): 3,307 to 7,865 s each on 4 vCPUs (AMD EPYC, Intel Xeon).", "r²SCAN+rVV10 relaxation in VASP, 6 runs (101 atoms): 282 to 441 s each on 16 vCPUs (AMD EPYC).", "r²SCAN response to a field in VASP, 4 runs (101 atoms): 672 to 933 s each on 16 vCPUs (AMD EPYC, Intel Xeon).", "r²SCAN response to a field in VASP (again, by damped steps, as the Born charges had missed their sum rule), 3 runs (101 atoms): 926 to 2,044 s each on 16 vCPUs (AMD EPYC, Intel Xeon).", "r²SCAN+rVV10 force constants in VASP, 4 runs (101 atoms): 459 to 952 s each on 16 vCPUs (AMD EPYC).", "r²SCAN+rVV10 elastic constants in VASP, 6 runs (101 atoms): 678 to 1,161 s each on 16 vCPUs (AMD EPYC, Intel Xeon).", "HSE06 levels in VASP, 4 runs (101 atoms): 104 to 144 s each on 16 vCPUs (AMD EPYC, Intel Xeon).", "r²SCAN optical spectrum in VASP, 4 runs (101 atoms): 333 to 418 s each on 16 vCPUs (AMD EPYC, Intel Xeon)."]}